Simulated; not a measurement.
{"formula": "CsCu2Br3", "space_group": "Cmcm", "property": "Seebeck coefficient against doping and temperature", "of": {"carriers": "electrons"}, "method": {"name": "Boltzmann equation at a constant relaxation time, on r²SCAN's bands with spin–orbit coupling and without rVV10", "program": "The DFT code and BoltzTraP2 26.3.1", "known_error": "In our only tests with gaps over 1 eV in r²SCAN, on three oxides and TiCoSb, whose gaps reach 2.2 eV, it fell short of all 14 measured coefficients, typically by a third."}, "notes": ["BoltzTraP2 interpolated the bands from 73 k-points that symmetry leaves distinct, and misses further points near the edges by about 1 meV.", "Each mass is that of one parabolic band with as many electrons and the same conductivity or Seebeck coefficient.", "The values without an axis are for grains of all orientations side by side.", "While one sign of carrier conducts, the coefficient depends on how the relaxation time changes with energy, and not on its length. The second set of values has scattering in proportion to the density of states, which in doped crystals missed measurements by more, nearly always falling short, and sometimes had the wrong sign.", "The highest power factor is sought among the dopings of 10¹⁷ to 10²¹ per cm³ that give the coefficient the carriers' own sign, and leave the Fermi level within 0.5 eV of the gap.", "Doping only moves the Fermi level in the static crystal's bands, which is crude at 10²¹ per cm³. Phonon drag and polarons are left out, and whether the crystal can be so doped or so heated isn't calculated.", "The remaining notes are on the crystal's structure and ground state.", "r²SCAN binds monovalent Cu in halides too weakly against divalent Cu and the metal, by 0.3 to 0.5 eV for each Cu atom in our tests against measurement. So it makes the real CuCl, CuBr and CuI unstable, and halides with less Cu too stable.", "r²SCAN+rVV10 puts Cu's and Ag's filled d levels too high, so such a compound's gap is typically 1 to 2 eV too narrow, and can close."], "caution": "Some of these results are doubtful; see the notes after them.", "values": {"net_doping_per_cm3": [1e+18, 1e+19, 1e+20, 1e+21], "seebeck_coefficient_microvolt_per_K": {"300 K": [-359, -174, -51, null], "600 K": [-450, -257, -97, null], "900 K": [-505, -309, -134, null]}, "seebeck_coefficient_with_scattering_by_density_of_states_microvolt_per_K": {"300 K": [-308, -131, -26, null], "600 K": [-397, -206, -55, null], "900 K": [-448, -253, -83, null]}, "seebeck_coefficient_by_axis_microvolt_per_K": {"a": {"300 K": [-359, -174, -50, null], "600 K": [-450, -257, -96, null], "900 K": [-505, -309, -133, null]}, "b": {"300 K": [-359, -174, -51, null], "600 K": [-451, -257, -97, null], "900 K": [-506, -310, -135, null]}, "c": {"300 K": [-359, -174, -50, null], "600 K": [-450, -257, -96, null], "900 K": [-505, -309, -134, null]}}, "conductivity_over_relaxation_time_1e18_per_ohm_m_s": {"300 K": [0.077, 0.76, 6.7, null], "600 K": [0.073, 0.72, 6.5, null], "900 K": [0.068, 0.68, 6.2, null]}, "conductivity_over_relaxation_time_by_axis_1e18_per_ohm_m_s": {"a": {"300 K": [0.08, 0.79, 7.0, null], "600 K": [0.076, 0.75, 6.7, null], "900 K": [0.071, 0.7, 6.4, null]}, "b": {"300 K": [0.081, 0.8, 7.1, null], "600 K": [0.077, 0.76, 6.9, null], "900 K": [0.072, 0.71, 6.5, null]}, "c": {"300 K": [0.071, 0.69, 6.1, null], "600 K": [0.066, 0.66, 5.9, null], "900 K": [0.062, 0.62, 5.6, null]}}, "fermi_level_above_the_conduction_band_bottom_eV": {"300 K": [-0.04, 0.03, 0.2, null], "600 K": [-0.14, -0.01, 0.19, null], "900 K": [-0.26, -0.08, 0.17, null]}, "conductivity_mass_in_electron_masses": {"300 K": [0.36, 0.37, 0.42, null], "600 K": [0.39, 0.39, 0.43, null], "900 K": [0.41, 0.42, 0.46, null]}, "seebeck_mass_in_electron_masses": {"300 K": [0.35, 0.35, 0.37, null], "600 K": [0.36, 0.36, 0.37, null], "900 K": [0.36, 0.37, 0.38, null]}, "highest_power_factor_over_relaxation_time_1e10_W_per_m_K2_s": {"300 K": 2.4, "600 K": 6.5, "900 K": 11}, "doping_at_that_power_factor_per_cm3": {"300 K": 2e+19, "600 K": 5e+19, "900 K": 9e+19}, "seebeck_coefficient_at_that_power_factor_microvolt_per_K": {"300 K": -136, "600 K": -137, "900 K": -144}, "gap_of_these_bands_eV": 1.92}, "structure": {"cell": {"a": 9.556, "b": 12.222, "c": 5.733}, "sites": [["Cs", "4c", 0, 0.1679, 0.25], ["Cu", "8e", 0.365, 0, 0], ["Br", "4c", 0, 0.6316, 0.25], ["Br", "8g", 0.2201, 0.8839, 0.25]], "relaxed_in": "r²SCAN+rVV10", "starting_structure": "a measured one from the Crystallography Open Database"}, "ground_state": {"method": "r²SCAN+rVV10", "program": "dft", "energy_above_hull_meV_per_atom": 1, "magnetic_order": "none"}, "notes_on_the_results": {"notes": ["The bands have a gap of 1.92 eV, against a gap of 1.93 eV without spin–orbit coupling.", "Within 0.3 eV of their bottom, the conduction bands have minima at Γ (one valley).", "A null Seebeck coefficient at one doping is where the Fermi level would lie over 0.5 eV beyond the gap, which wasn't calculated.", "The remaining notes are on the crystal's structure and ground state.", "Its volume ends 5% smaller than in the measured structure from which it began, which is beyond the usual error."]}, "run_times": {"this_property": ["r²SCAN single point, 2 runs (12 atoms): 6 s (32 k-points) and 18 s (120 k-points) on 4 vCPUs (Intel Xeon 6975P-C).", "r²SCAN single point with band energies, 2 runs (12 atoms, 32 k-points): 9 s (bands at 4 k-points) and 12 s (bands at 55 k-points) on 4 vCPUs (Intel Xeon 6975P-C).", "r²SCAN+SOC single point with band energies, 3 runs (12 atoms, 32 k-points): from 15 s (bands at 27 k-points) to 19 s (bands at 45 k-points) on 16 vCPUs (AMD EPYC), summing to 52 s.", "BoltzTraP2, band interpolation and Boltzmann transport (12 atoms, 15 bands, 73 irreducible k-points): 5 s on 4 vCPUs (Intel Xeon).", "BoltzTraP2, band interpolation and search for valleys (12 atoms, 15 bands, 73 irreducible k-points): 2 s on 4 vCPUs (Intel Xeon).", "Together these used 17 vCPU-minutes."]}}